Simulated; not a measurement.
{"series": "on hydroxylated bixbyite In₂O₃(111), with 3.4 bridging OH per nm²: first InMe₃ binds at O–H and loses Me as CH₄; and in this step the radical R replaces the grafted group's Me, which leaves as a radical", "what_changes": "the radical R", "about": "These values are gathered from the members' own records, and the series may have further members that aren't given here. A pair of members is compared in the methods that have both. The methods disagree on it if two put it in opposite orders, each by more than any stated margin, and it's otherwise too close to tell if one is within that margin. Signs are counted likewise. A percentage is null where the mean size is within the margin. Agreement between methods doesn't show that they're right.", "quantities": [{"quantity": "the largest rise on the whole way from the reactants to the products, any desorption included, in eV", "methods_and_checks": ["Plane-wave PAW DFT on slabs in the DFT code, with no zero-point terms. A learned potential proposed the structures, r²SCAN+rVV10 converged them, and any other method is a single point on those. This sort of step hasn't been checked against measurements. Where 17 of our saddles' energies from the gas were set against experiments, mostly for small molecules on silicon and metals, r²SCAN+rVV10 was off by 0.38 eV on average (70% of their mean size), and too low in 16. On the same structures the error was 0.30 eV (55%) in rev-vdW-DF2, 0.28 eV (51%) in RPBE. RPBE has no dispersion term, so can put a state that dispersion binds, as it does a large adsorbed molecule, far too high. The methods' agreement is therefore also counted without it."], "members": [{"member": "O", "note": "No saddle was found. Its radical was aimed by rule.", "r²SCAN+rVV10": 0.35, "HSE06-D3(BJ)": 0.3, "rev-vdW-DF2": 0.34, "RPBE": 0.0, "ωB97M-V": 0.29}, {"member": "OH", "note": "Its own record lists a doubt.", "r²SCAN+rVV10": 0.21, "HSE06-D3(BJ)": 0.19, "rev-vdW-DF2": 0.19, "RPBE": 0.08}], "agreement": {"margin": 0.03, "all methods but RPBE": {"on_each_member's_sign": {"agree": 2, "disagree": 0}, "on_each_pair's_order": {"agree": 1, "disagree": 0}}, "all methods": {"on_each_member's_sign": {"agree": 1, "disagree": 0, "too_close_to_tell": 1}, "on_each_pair's_order": {"agree": 0, "disagree": 1}}, "HSE06-D3(BJ) against r²SCAN+rVV10": {"on_each_member's_sign": {"agree": 2, "disagree": 0}, "on_each_pair's_order": {"agree": 1, "disagree": 0}, "mean_difference": -0.035, "mean_absolute_difference_as_percent_of_the_mean_size": 12.5, "mean_absolute_difference_in_changes_between_members_as_percent_of_their_mean_size": 21.4}, "rev-vdW-DF2 against r²SCAN+rVV10": {"on_each_member's_sign": {"agree": 2, "disagree": 0}, "on_each_pair's_order": {"agree": 1, "disagree": 0}, "mean_difference": -0.015, "mean_absolute_difference_as_percent_of_the_mean_size": 5.4, "mean_absolute_difference_in_changes_between_members_as_percent_of_their_mean_size": 7.1}, "RPBE against r²SCAN+rVV10": {"on_each_member's_sign": {"agree": 1, "disagree": 0, "too_close_to_tell": 1}, "on_each_pair's_order": {"agree": 0, "disagree": 1}, "mean_difference": -0.24, "mean_absolute_difference_as_percent_of_the_mean_size": 85.7, "mean_absolute_difference_in_changes_between_members_as_percent_of_their_mean_size": 157.1}}}, {"quantity": "the reaction energy, in eV", "methods_and_checks": ["Plane-wave PAW DFT on slabs in the DFT code, with no zero-point terms. A learned potential proposed the structures, r²SCAN+rVV10 converged them, and any other method is a single point on those. This sort of step hasn't been checked against measurements. Where 17 of our saddles' energies from the gas were set against experiments, mostly for small molecules on silicon and metals, r²SCAN+rVV10 was off by 0.38 eV on average (70% of their mean size), and too low in 16. On the same structures the error was 0.30 eV (55%) in rev-vdW-DF2, 0.28 eV (51%) in RPBE. RPBE has no dispersion term, so can put a state that dispersion binds, as it does a large adsorbed molecule, far too high. The methods' agreement is therefore also counted without it."], "members": [{"member": "O", "note": "Its radical was aimed by rule.", "r²SCAN+rVV10": -0.65, "HSE06-D3(BJ)": -0.32, "rev-vdW-DF2": -0.6, "RPBE": -0.73, "ωB97M-V": -0.3}, {"member": "OH", "note": "Its own record lists a doubt.", "r²SCAN+rVV10": -1.57, "HSE06-D3(BJ)": -1.37, "rev-vdW-DF2": -1.56, "RPBE": -1.53}], "agreement": {"margin": 0.03, "all methods but RPBE": {"on_each_member's_sign": {"agree": 2, "disagree": 0}, "on_each_pair's_order": {"agree": 1, "disagree": 0}}, "all methods": {"on_each_member's_sign": {"agree": 2, "disagree": 0}, "on_each_pair's_order": {"agree": 1, "disagree": 0}}, "HSE06-D3(BJ) against r²SCAN+rVV10": {"on_each_member's_sign": {"agree": 2, "disagree": 0}, "on_each_pair's_order": {"agree": 1, "disagree": 0}, "mean_difference": 0.265, "mean_absolute_difference_as_percent_of_the_mean_size": 23.9, "mean_absolute_difference_in_changes_between_members_as_percent_of_their_mean_size": 14.1}, "rev-vdW-DF2 against r²SCAN+rVV10": {"on_each_member's_sign": {"agree": 2, "disagree": 0}, "on_each_pair's_order": {"agree": 1, "disagree": 0}, "mean_difference": 0.03, "mean_absolute_difference_as_percent_of_the_mean_size": 2.7, "mean_absolute_difference_in_changes_between_members_as_percent_of_their_mean_size": 4.3}, "RPBE against r²SCAN+rVV10": {"on_each_member's_sign": {"agree": 2, "disagree": 0}, "on_each_pair's_order": {"agree": 1, "disagree": 0}, "mean_difference": -0.02, "mean_absolute_difference_as_percent_of_the_mean_size": 5.4, "mean_absolute_difference_in_changes_between_members_as_percent_of_their_mean_size": 13.0}}}]}